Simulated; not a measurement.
{"formula": "Mn2Pd2Au5", "space_group": "Cc", "property": "relaxed structure and formation energy", "method": {"name": "r²SCAN", "program": "dft", "known_error": "On magnetic metals in our tests, it missed measured formation enthalpies by 0.08 eV per atom and volumes by 2% on average. Its competing phases and elements may have used any of our builds. Put on one zero, their energies agreed within 0.13 meV per atom in nine of ten, but about one magnetic run in fifty ended in another state."}, "notes": ["A learned potential took the relaxation's first steps, and DFT finished it. No distortion of lower symmetry was looked for, except any that an order of spins or orbitals brings, so the crystal may be unstable against one.", "The values with spin–orbit coupling rest on a further run, with no atom moved and the spins started along c. All the others leave it out.", "The hull is built from a list of measured and predicted phases of these elements, in the same method. Most of those were relaxed by a learned potential and then loosely by DFT, which in a few left the potential's cell as it was.", "In our tests the cohesive energies of 22 transition metals missed by 0.4 eV per atom on average, and a compound carries its elements' errors in proportion.", "The states at the Fermi level are averaged over about 0.1 eV.", "A label such as Mn1 counts that element's sites, in the structure's order.", "The formation energy is relative to antiferromagnetic δ-Mn (lower in r²SCAN than its usual form), fcc Pd (ferromagnetic in r²SCAN, unlike the real metal; the moments lower that metal by about 10 meV per Pd atom) and fcc Au.", "Our list of phases has no other structure of this formula, so none was compared.", "r²SCAN can give a metal moments that are too large, or that the real one lacks, and can choose the wrong order."], "values": {"formation_energy_eV_per_atom": -0.285, "energy_above_hull_meV_per_atom": 24, "cohesive_energy_eV_per_atom": 3.82, "band_gap_eV": 0.0, "states_at_fermi_level_per_eV_per_atom": 0.25, "unenhanced_sommerfeld_coefficient_mJ_per_K2_per_mol_of_atoms": 0.59, "density_g_per_cm3": 14.72, "volume_Å3_per_atom": 16.38, "magnetic_order": "antiferromagnetic", "kind_of_order_is_decided_in_this_method": true, "net_moment_μB_per_formula_unit": 0.0, "formation_energy_with_spin_orbit_eV_per_atom": -0.295, "band_gap_with_spin_orbit_eV": 0.0, "states_at_fermi_level_with_spin_orbit_per_eV_per_atom": 0.26, "dimensions_of_bonding": 3, "is_polar": true, "nearest_neighbours_Å": {"Mn–Au": 2.75, "Pd–Au": 2.77, "Mn–Pd": 2.79, "Au–Au": 2.81}, "neighbours": {"Mn1": "7 Au at 2.75 to 2.85 Å, 4 Pd at 2.80 to 2.85 Å and 1 Mn at 3.03 Å [cuboctahedron]", "Mn2": "9 Au at 2.77 to 2.88 Å, 2 Pd at 2.79 and 2.80 Å and 1 Mn at 3.03 Å [cuboctahedron]", "Pd1": "7 Au at 2.77 to 2.87 Å, 4 Mn (2 at 2.80, 1 at 2.84 and 1 at 2.85 Å) and 1 Pd at 2.88 Å [cuboctahedron]", "Pd2": "2 Mn at 2.79 and 2.81 Å, 9 Au at 2.80 to 2.92 Å and 1 Pd at 2.88 Å [cuboctahedron]", "Au1": "6 Au at 2.81 to 2.93 Å, 3 Mn (1 at 2.83, 1 at 2.85 and 1 at 2.87 Å) and 3 Pd (1 at 2.86, 1 at 2.89 and 1 at 2.91 Å) [cuboctahedron]", "Au2": "3 Mn (1 at 2.77, 1 at 2.80 and 1 at 2.85 Å), 4 Pd at 2.77 to 2.92 Å and 5 Au (3 at 2.85, 1 at 2.86 and 1 at 3.01 Å) [cuboctahedron]", "Au3": "6 Au at 2.81 to 2.91 Å, 4 Mn at 2.81 to 2.88 Å and 2 Pd at 2.86 Å [cuboctahedron]", "Au4": "4 Pd at 2.82 to 2.86 Å, 6 Au at 2.83 to 3.01 Å and 2 Mn at 2.85 Å [cuboctahedron]", "Au5": "4 Mn (1 at 2.75, 2 at 2.81 and 1 at 2.88 Å), 3 Pd (1 at 2.80, 1 at 2.86 and 1 at 2.87 Å) and 5 Au (3 at 2.84, 1 at 2.90 and 1 at 2.91 Å) [cuboctahedron]"}, "lowest_mixture_of_other_formulas": [{"formula": "Mn2Pd3Au3", "space_group": "Cmmm", "share_of_atoms": 0.547, "formation_energy_eV_per_atom": -0.396, "structure_is_from": "our own calculations"}, {"formula": "MnAu4", "space_group": "I4/m", "share_of_atoms": 0.385, "formation_energy_eV_per_atom": -0.199, "structure_is_from": "the Materials Project"}, {"formula": "MnPd2Au5", "space_group": "Pbam", "share_of_atoms": 0.068, "formation_energy_eV_per_atom": -0.232, "structure_is_from": "OQMD"}], "energy_above_that_mixture_meV_per_atom": 24}, "structure": {"cell": {"a": 12.562, "b": 8.488, "c": 5.689, "beta": 103.53}, "sites": [["Mn", "4a", 0, 0.1612, 0], ["Mn", "4a", 0.1754, 0.3326, 0.8144], ["Pd", "4a", 0.0064, 0.1691, 0.5019], ["Pd", "4a", 0.338, 0.1678, 0.6583], ["Au", "4a", 0.0084, 0.4941, 0.9837], ["Au", "4a", 0.1658, 0.0072, 0.834], ["Au", "4a", 0.1699, 0.329, 0.3172], ["Au", "4a", 0.3396, 0.1678, 0.1561], ["Au", "4a", 0.3402, 0.4981, 0.6601]], "relaxed_in": "r²SCAN", "before_relaxation": {"source": "a calculated one from the Alexandria database", "space_group": "Cc", "cell": {"a": 12.835, "b": 8.554, "c": 5.643, "beta": 103.59}, "sites": [["Mn", "4a", 0, 0.1596, 0], ["Mn", "4a", 0.1765, 0.3342, 0.8066], ["Pd", "4a", 0.0067, 0.1709, 0.5026], ["Pd", "4a", 0.3386, 0.1681, 0.6539], ["Au", "4a", 0.0097, 0.4933, 0.973], ["Au", "4a", 0.1654, 0.0089, 0.8372], ["Au", "4a", 0.1704, 0.3268, 0.3073], ["Au", "4a", 0.3402, 0.1679, 0.1522], ["Au", "4a", 0.3406, 0.4973, 0.6563]]}}, "notes_on_the_results": {"notes": ["Its electrons could fill whole bands, but these overlap the next by at least 0.71 eV."]}, "run_times": {"relaxation_and_ground_state": ["The learned potential PET-OMat, first guess at the structure, which DFT may not use (18 atoms): 8 s on 4 vCPUs (AMD EPYC).", "r²SCAN single point (18 atoms, 32 k-points, spin-polarised): 79 s on 4 vCPUs (Intel Xeon).", "r²SCAN single point, 14 runs (spin-polarised): from 41 s (18 atoms, 144 k-points, light settings) to 3.9 min (36 atoms, 126 k-points, light settings) on 16 vCPUs (Intel Xeon), summing to 24 min.", "r²SCAN relaxation, 3 runs (spin-polarised): from 54 s (18 atoms, 147 k-points, 4 steps) to 3.3 min (18 atoms, 324 k-points, 4 steps) on 16 vCPUs, summing to 5.4 min.", "r²SCAN single point with band energies (36 atoms, 168 k-points, bands at 155 k-points, spin-polarised): 8.7 min on 16 vCPUs (Intel Xeon).", "r²SCAN single point with density of states (36 atoms, 36 k-points, 288-point k-mesh for the density of states, spin-polarised): 3.7 min on 16 vCPUs (Intel Xeon).", "r²SCAN+SOC single point with density of states (36 atoms, 36 k-points, 288-point k-mesh for the density of states): 10 min on 16 vCPUs (Intel Xeon).", "Together these used 14 vCPU-hours."]}}